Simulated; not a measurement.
{"material": "amorphous SiO₂/largely crystalline HfO₂ with an oxide layer of 50% Sc and 50% Te", "family": "dipole layers between amorphous silica and largely crystalline hafnia", "design": {"dopant": "Sc", "codopant": "Te", "share": 50}, "added_cations_1e14_per_cm2": {"Sc": 3.63, "Te": 3.63}, "method": "Learned potentials made this structure. NEP89 quenched the two films, and PET-MAD relaxed them, and then, with every mass set to 25 u, melted the middle of the stack at 5000 K, held it at 3200 K for 4.5 ps, cooled it to 1400 K in 9 ps and then to 100 K, and relaxed it. r²SCAN at 500 eV (PAW, Γ point, dipole correction) then relaxed it for up to 12 steps, towards 0.12 eV/Å. Atoms tagged 0 stayed where the potentials put them, and those tagged 2 moved as one body. The undoped stacks' and crystalline oxides' values were calculated beforehand in the DFT code, with the same PAW files. A threshold shift is the vacuum step of a blank, which is the same stack with a layer of HfO₂, less this stack's.", "check_against_measurements": "This method missed its check: for six elements, differences between mean shifts were 0.32 V off, where 0.25 was allowed and predicting no change gives 0.44. That supports a large change's direction, and not its size. The other quantities are unchecked. Measured with Sc alone, in other stacks: −0.05 V for a whole film of its oxide, with fixed charge taken out (Adachi et al., ECS Transactions 11(4), 157, 2007). No measured shift was compared for Te.", "limits": "There is no silicon channel, gate metal or fixed charge, and the layer was put at the interface by hand. The potentials have no explicit long-range electrostatics. PET-MAD's energies favour large dipoles more than r²SCAN's do, so it probably exaggerates differences between layers. The slab's free faces can set its gap. The melt's height is fixed by an assumed volume for each oxide, which the added thickness mostly repeats.", "note": "This is one small glass. Its step scatters from glass to glass by 0.6 to 1.2 V, depending on the layer, so only the mean of many is a prediction. A state's shares are as the DFT code divides it among the atoms, and another division would give other shares.", "zero_of_the_shifts": "The blank only adds HfO₂ to HfO₂, which should shift nothing, yet its vacuum step lies 0.26 ± 0.05 V from that of the stack with no layer, for an unknown cause. So the zero of these shifts is unsure by about that much, and those from the blank were mostly more negative than the measured ones.", "threshold_shift_of_all_cells_V": {"mean": -0.511, "standard_error": 0.065, "cells": 126, "mean_from_the_stack_with_no_layer": -0.248}, "r2SCAN": {"vacuum_step_hafnia_less_silica_eV": -1.787, "slab_gap_eV": 3.33, "highest_filled_state_shares": {"O": 0.75, "Si": 0.0, "Hf": 0.04, "Te": 0.2, "Sc": 0.0}, "lowest_empty_state_shares": {"O": 0.43, "Si": 0.01, "Hf": 0.03, "Te": 0.52, "Sc": 0.01}, "threshold_shift_V": 0.418, "largest_force_left_eV_per_angstrom": 0.034, "dopants": {"Sc": {"effective_coordination_number": 4.66, "oxygen_bond_angstrom": 2.061, "share_of_its_oxygens_on_Si": 0.27, "share_of_its_oxygens_on_Hf": 0.73}, "Te": {"effective_coordination_number": 3.27, "oxygen_bond_angstrom": 1.933, "share_of_its_oxygens_on_Si": 0.09, "share_of_its_oxygens_on_Hf": 0.73}}, "Si_O_Si_bridges": 45, "oxygens_on_one_Si": 6, "O_O_bonds": 0}, "structure_from_the_learned_potentials": {"cell_angstrom": [10.5, 10.5, 29.0], "elements": "O O Si O O O O Si Si O O Si O O O Si O O Si Si Si O O Si O O O Si O O Si Si O O O O O Si Si O O O Si Si O O Si O O Si O O O O O O O O O Si O Si Si O O O O Si Si O O Si Hf O O O Hf Hf O O O Hf O Hf O Hf Hf O O Hf Hf O O O O Hf O O O O Hf Hf O Hf Hf O O O O O O O O O Hf Hf Hf Hf O O O O O Hf O O Hf O O O O Hf O O O Hf Hf O O O Hf O O O O O O Te Te Sc O O O O Sc Sc O O Te Sc O O O Te O O", "tags": "1000101110101100011011011111001100111011010100010001010111100101000010001122121211112122222221222112121221121122111212221221111111121222112212211111111111111111111111", "positions_angstrom": [[9.97, 3.337, 9.458], [0.514, 7.755, 7.859], [7.578, 5.099, 5.898], [5.448, 2.96, 7.252], [8.452, 0.182, 13.036], [6.96, 9.418, 5.681], [7.353, 8.617, 11.569], [9.12, 4.604, 10.074], [2.619, 0.536, 9.316], [1.35, 4.02, 5.314], [5.366, 10.06, 10.174], [0.034, 3.964, 6.298], [1.293, 1.436, 9.416], [5.973, 2.067, 9.992], [3.249, 5.728, 5.544], [6.077, 6.374, 8.152], [7.47, 6.648, 5.324], [9.629, 5.994, 9.379], [10.231, 1.753, 9.648], [3.808, 7.034, 6.308], [6.131, 3.641, 10.034], [7.584, 4.132, 9.655], [5.039, 7.69, 5.479], [8.386, 1.256, 11.813], [1.937, 4.888, 12.456], [7.778, 0.479, 10.52], [8.627, 6.203, 14.106], [5.235, 5.939, 11.152], [6.71, 7.757, 7.585], [0.316, 5.029, 7.489], [6.472, 0.569, 9.607], [4.455, 10.326, 11.505], [4.504, 6.445, 7.682], [2.979, 3.756, 7.385], [9.886, 1.486, 11.22], [2.994, 0.047, 10.821], [9.121, 4.708, 11.67], [4.164, 3.02, 8.209], [0.802, 8.015, 13.006], [8.591, 5.528, 16.674], [4.05, 3.232, 5.061], [1.685, 5.851, 9.623], [5.555, 2.891, 5.646], [8.295, 9.084, 12.829], [9.461, 0.794, 8.492], [3.743, 1.508, 8.617], [9.966, 0.881, 6.962], [5.846, 6.635, 12.478], [0.534, 10.145, 6.65], [2.902, 4.169, 5.794], [2.411, 9.718, 8.389], [6.043, 6.34, 9.79], [6.595, 4.036, 5.134], [5.678, 4.342, 11.487], [0.008, 2.388, 6.686], [9.476, 8.915, 16.06], [9.767, 8.509, 12.8], [3.694, 6.24, 11.073], [1.322, 7.332, 11.655], [0.559, 6.25, 8.5], [9.084, 4.483, 5.732], [6.14, 8.21, 12.607], [1.488, 8.949, 7.304], [4.72, 4.069, 9.308], [8.576, 0.774, 6.152], [6.12, 1.372, 5.471], [6.996, 5.216, 7.433], [7.029, 0.372, 6.407], [2.09, 5.956, 11.246], [2.605, 8.134, 6.418], [6.599, 0.377, 8.031], [6.583, 7.89, 5.96], [1.642, 2.207, 18.073], [2.912, 9.008, 20.328], [6.527, 5.568, 23.931], [1.608, 0.32, 22.125], [4.254, 3.677, 19.826], [2.719, 9.067, 22.407], [8.425, 3.463, 18.097], [9.385, 3.818, 21.926], [2.843, 0.66, 18.054], [1.948, 5.474, 17.764], [7.476, 0.263, 17.969], [9.509, 3.606, 19.835], [4.085, 2.07, 23.895], [9.669, 6.901, 15.559], [0.133, 0.316, 23.512], [4.138, 0.32, 21.931], [9.334, 2.069, 23.886], [2.722, 2.07, 22.416], [7.969, 5.567, 22.403], [9.332, 5.572, 23.882], [6.529, 9.063, 23.931], [2.863, 2.139, 20.31], [1.276, 2.068, 23.939], [5.384, 0.314, 23.516], [4.136, 3.817, 21.932], [0.523, 0.433, 14.853], [0.606, 5.566, 16.26], [6.854, 3.815, 22.124], [4.179, 7.468, 19.808], [5.382, 7.315, 23.509], [0.23, 9.279, 19.852], [5.383, 3.816, 23.517], [7.971, 2.067, 22.409], [8.59, 5.508, 20.06], [3.324, 5.576, 20.191], [1.605, 3.818, 22.126], [5.846, 2.571, 16.76], [3.833, 3.325, 14.23], [9.383, 7.316, 21.92], [6.855, 0.316, 22.122], [0.505, 4.033, 18.529], [6.046, 6.965, 19.228], [6.793, 2.154, 18.383], [0.13, 3.818, 23.514], [6.894, 8.91, 18.542], [2.719, 5.569, 22.409], [1.275, 5.57, 23.933], [9.387, 0.321, 21.924], [5.764, 8.512, 16.895], [4.133, 7.315, 21.925], [6.528, 2.064, 23.935], [3.796, 0.304, 19.742], [8.105, 2.171, 20.301], [1.371, 3.02, 16.239], [8.3, 4.349, 13.475], [6.057, 4.177, 19.084], [3.109, 3.753, 18.176], [3.471, 7.058, 17.866], [7.09, 8.607, 13.907], [0.13, 7.317, 23.506], [8.114, 9.016, 20.311], [1.602, 7.318, 22.114], [4.085, 9.065, 23.882], [7.969, 9.066, 22.401], [7.294, 5.617, 18.25], [5.234, 9.368, 19.531], [6.853, 7.317, 22.114], [1.277, 9.064, 23.931], [9.744, 7.468, 19.778], [9.334, 9.068, 23.877], [4.084, 5.57, 23.887], [4.832, 1.061, 12.442], [10.357, 0.914, 17.479], [8.425, 7.506, 18.255], [1.811, 9.312, 13.17], [9.564, 0.273, 19.782], [9.451, 0.285, 15.928], [5.041, 4.025, 15.776], [0.276, 1.853, 19.844], [7.553, 2.517, 12.373], [4.723, 8.979, 12.421], [2.575, 8.938, 15.911], [2.12, 4.348, 14.516], [5.383, 2.851, 13.011], [9.511, 3.445, 14.681], [3.231, 5.326, 15.913], [4.542, 7.232, 16.226], [9.889, 3.92, 16.556], [0.797, 6.647, 18.941], [6.437, 4.003, 14.283], [0.795, 7.113, 14.318], [2.362, 10.283, 14.713], [5.77, 5.789, 16.71], [5.253, 1.769, 19.591]]}, "structure_after_r2SCAN": {"cell_angstrom": [10.5, 10.5, 29.0], "elements": "O O Si O O O O Si Si O O Si O O O Si O O Si Si Si O O Si O O O Si O O Si Si O O O O O Si Si O O O Si Si O O Si O O Si O O O O O O O O O Si O Si Si O O O O Si Si O O Si Hf O O O Hf Hf O O O Hf O Hf O Hf Hf O O Hf Hf O O O O Hf O O O O Hf Hf O Hf Hf O O O O O O O O O Hf Hf Hf Hf O O O O O Hf O O Hf O O O O Hf O O O Hf Hf O O O Hf O O O O O O Te Te Sc O O O O Sc Sc O O Te Sc O O O Te O O", "tags": "1000101110101100011011011111001100111011010100010001010111100101000010001122121211112122222221222112121221121122111212221221111111121222112212211111111111111111111111", "positions_angstrom": [[9.996, 3.33, 9.441], [0.514, 7.755, 7.859], [7.578, 5.099, 5.898], [5.448, 2.96, 7.252], [8.514, 0.18, 13.03], [6.96, 9.418, 5.681], [7.526, 8.567, 11.516], [9.125, 4.594, 10.025], [2.643, 0.524, 9.319], [1.35, 4.02, 5.314], [5.437, 10.006, 10.136], [0.034, 3.964, 6.298], [1.32, 1.424, 9.418], [5.975, 2.044, 10.02], [3.249, 5.728, 5.544], [6.077, 6.374, 8.152], [7.47, 6.648, 5.324], [9.631, 5.993, 9.356], [10.261, 1.747, 9.636], [3.808, 7.034, 6.308], [6.152, 3.618, 10.005], [7.605, 4.087, 9.601], [5.039, 7.69, 5.479], [8.46, 1.247, 11.804], [1.997, 4.793, 12.344], [7.819, 0.485, 10.521], [8.804, 6.262, 14.051], [5.3, 5.911, 11.151], [6.71, 7.757, 7.585], [0.316, 5.029, 7.489], [6.513, 0.561, 9.608], [4.536, 10.25, 11.469], [4.504, 6.445, 7.682], [2.979, 3.756, 7.385], [9.951, 1.476, 11.211], [3.074, 0.02, 10.8], [9.118, 4.746, 11.61], [4.164, 3.02, 8.209], [0.957, 8.074, 12.99], [8.774, 5.267, 16.449], [4.05, 3.232, 5.061], [1.717, 5.86, 9.592], [5.555, 2.891, 5.646], [8.441, 9.071, 12.794], [9.461, 0.794, 8.492], [3.743, 1.508, 8.617], [9.966, 0.881, 6.962], [5.988, 6.589, 12.446], [0.534, 10.145, 6.65], [2.902, 4.169, 5.794], [2.411, 9.718, 8.389], [6.08, 6.322, 9.781], [6.595, 4.036, 5.134], [5.726, 4.315, 11.46], [0.008, 2.388, 6.686], [9.512, 8.94, 15.822], [9.963, 8.644, 12.703], [3.761, 6.227, 11.088], [1.388, 7.267, 11.678], [0.559, 6.25, 8.5], [9.084, 4.483, 5.732], [6.302, 8.167, 12.54], [1.488, 8.949, 7.304], [4.733, 4.056, 9.306], [8.576, 0.774, 6.152], [6.12, 1.372, 5.471], [6.996, 5.216, 7.433], [7.029, 0.372, 6.407], [2.154, 5.926, 11.2], [2.605, 8.134, 6.418], [6.599, 0.377, 8.031], [6.583, 7.89, 5.96], [1.987, 2.091, 17.843], [3.253, 8.91, 19.986], [6.852, 5.451, 23.587], [1.933, 0.203, 21.781], [4.587, 3.555, 19.485], [3.044, 8.95, 22.063], [8.886, 3.076, 17.748], [9.71, 3.701, 21.583], [3.237, 0.591, 17.698], [2.243, 5.387, 17.476], [7.855, 0.15, 17.579], [9.829, 3.482, 19.504], [4.41, 1.953, 23.552], [9.814, 6.864, 15.566], [0.458, 0.2, 23.168], [4.463, 0.204, 21.587], [9.659, 1.953, 23.543], [3.047, 1.953, 22.072], [8.294, 5.45, 22.059], [9.657, 5.456, 23.539], [6.854, 8.946, 23.588], [3.171, 2.048, 19.935], [1.601, 1.951, 23.595], [5.709, 0.197, 23.172], [4.461, 3.7, 21.588], [0.898, 0.204, 14.798], [0.813, 5.449, 16.042], [7.18, 3.698, 21.78], [4.5, 7.379, 19.465], [5.708, 7.198, 23.166], [0.54, 9.15, 19.57], [5.708, 3.699, 23.173], [8.296, 1.95, 22.065], [8.889, 5.386, 19.698], [3.636, 5.46, 19.83], [1.931, 3.701, 21.782], [6.088, 2.397, 16.523], [3.973, 3.178, 14.11], [9.708, 7.2, 21.576], [7.18, 0.199, 21.778], [0.915, 3.943, 18.335], [6.388, 6.903, 18.938], [7.129, 2.0, 18.077], [0.456, 3.701, 23.171], [7.242, 8.811, 18.152], [3.044, 5.452, 22.066], [1.6, 5.453, 23.589], [9.712, 0.204, 21.58], [6.074, 8.358, 16.57], [4.458, 7.198, 21.582], [6.853, 1.947, 23.592], [4.154, 0.193, 19.395], [8.408, 2.073, 19.996], [1.579, 2.845, 16.012], [8.395, 4.408, 13.428], [6.427, 4.024, 18.789], [3.514, 3.638, 17.785], [3.781, 6.982, 17.554], [7.224, 8.576, 13.847], [0.455, 7.2, 23.163], [8.398, 8.827, 19.933], [1.927, 7.201, 21.771], [4.41, 8.949, 23.538], [8.294, 8.95, 22.058], [7.491, 5.516, 17.954], [5.563, 9.276, 19.118], [7.178, 7.2, 21.77], [1.602, 8.948, 23.588], [10.013, 7.353, 19.437], [9.66, 8.951, 23.533], [4.409, 5.453, 23.543], [4.933, 0.947, 12.441], [10.813, 0.577, 17.369], [8.79, 7.382, 17.787], [2.124, 9.252, 13.066], [9.942, 0.165, 19.432], [9.78, 0.26, 15.794], [5.124, 3.879, 15.686], [0.609, 1.73, 19.587], [7.64, 2.519, 12.333], [4.862, 8.892, 12.354], [3.153, 8.81, 15.673], [2.265, 4.184, 14.309], [5.56, 2.759, 12.93], [9.751, 3.423, 14.39], [3.387, 5.259, 15.64], [4.806, 7.146, 15.891], [10.165, 3.776, 16.262], [1.077, 6.609, 18.583], [6.537, 3.989, 14.204], [0.903, 7.308, 14.378], [2.754, 10.204, 14.574], [5.943, 5.656, 16.508], [5.595, 1.659, 19.326]]}, "run_times": ["melt and quench of 2 cells with the learned potential PET-MAD, 64 runs (166 atoms): 2,055 to 4,814 s each on 4 vCPUs (AMD EPYC, Intel Xeon).", "r²SCAN relaxation, 128 runs (166 atoms): 116 to 928 s each on 16 vCPUs (AMD EPYC, Intel Xeon).", "HSE06 single point, 4 runs (166 atoms): 445 to 542 s each on 16 vCPUs (AMD EPYC)."]}